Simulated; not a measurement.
{"formula": "UCl2F2", "space_group": "C2/m", "property": "Bader charges", "method": {"name": "r²SCAN+rVV10, with Bader's analysis of the density", "program": "our DFT code", "known_error": "In our tests on over 100 crystals, our DFT code's and VASP's mean charges of an element differed by 0.01 e in the median, and by about 0.3 e at most, in perchlorates, where our DFT code's match a calculation with all the electrons."}, "notes": ["Sites are numbered by element in the order of the structure's list, and are given only where an element's atoms differ by 0.05 e or more.", "A Bader charge is not an oxidation state: in a salt it's usually smaller, and in an alloy it also counts how the atoms share the space.", "Our own script averages the atoms' charges, and gives any maximum of the density on a bond between two like atoms of a non-metal or metalloid to those atoms.", "The values leave out spin–orbit coupling.", "The remaining notes are on the crystal's structure and ground state.", "A partly filled 5f shell has several states in r²SCAN, and a calculation can end in one that is up to 0.1 eV per atom above the lowest, with another gap and another ranking of the magnetic orders. In our tests against measurement, r²SCAN bound uranium's fluorides and chlorides too strongly, by 0.06 to 0.24 eV per atom, and most at its highest valences.", "The ground state's moments on uranium are the spins alone, without the orbital moments that spin–orbit coupling brings. The real moments on uranium, and their order, may be quite different, or they may vanish.", "r²SCAN puts the filled 5f levels of uranium too high and the empty ones too low, so the real gap may be much wider than r²SCAN's, as it was by 1.5 to 2 eV in our tests of three dioxides.", "With spin–orbit coupling a gap in r²SCAN+rVV10 is usually too narrow, so it needn't be nearer the real one than the gap without.", "r²SCAN+rVV10 can choose the wrong magnetic order, or give one to a crystal that really has none."], "caution": "The crystal's structure or ground state is in some doubt; see the notes after the results.", "values": {"mean_charges_e": {"U": 2.63, "Cl": -0.63, "F": -0.68}, "charges_of_unlike_sites_e": {"F1": -0.73, "F2": -0.64}, "mean_basin_volumes_Å3": {"U": 18.0, "Cl": 29.6, "F": 16.1}}, "structure": {"cell": {"a": 9.52, "b": 8.418, "c": 5.537, "beta": 99.14}, "sites": [["U", "4i", 0.1949, 0, 0.4403], ["Cl", "8j", 0.1204, 0.299, 0.2738], ["F", "4i", 0.0593, 0, 0.7245], ["F", "4i", 0.3135, 0, 0.1712]], "relaxed_in": "r²SCAN+rVV10", "starting_structure": "a calculated one, made by putting other elements into a structure from the Materials Project or the Crystallography Open Database and relaxing it with the learned potential PET-OMat"}, "ground_state": {"method": "r²SCAN+rVV10", "program": "our DFT code", "energy_above_hull_meV_per_atom": 66, "magnetic_order": "ferromagnetic", "kind_of_order_is_decided_in_this_method": false}, "notes_on_the_results": {"notes": ["The remaining notes are on the crystal's structure and ground state.", "The magnetic order is undecided, since the lowest states are too close to rank with confidence.", "The gap depends on the order: in r²SCAN+rVV10 and on the same k-points, another state, with opposed spins and no net moment, has a gap that is 0.06 eV wider.", "A distortion to a lower symmetry strains the crystal by up to 0.3% and shifts atoms by up to 0.04 Å, which is averaged out in the structure that is given."]}, "run_times": {"this_property": ["Our DFT code, r²SCAN+rVV10 single point with Bader charges (20 atoms, 96 k-points, spin-polarised): 6.9 min on 16 vCPUs (Intel Xeon)."]}}